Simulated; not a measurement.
{"formula": "BaZnSiO4", "space_group": "P6_3", "property": "large polarons", "method": {"name": "r²SCAN, by Fröhlich's model and Feynman's solution of it, from the band masses, the Born charges and the vibrations at Γ", "program": "dft", "known_error": "In our tests on six simple semiconductors and halides, the electrons' coupling lay within 20% of the value that follows from measurements in five (listed by Devreese, arXiv:cond-mat/0004497) and was half of it in CuCl (whose measured phonon we took from memory), and holes, edges of d or f bands and compounds of Pb, Bi or Po weren't tested."}, "notes": ["Masses are in electron masses, at the polar phonons' energy from each band edge, and α is the Fröhlich coupling. The model leaves out short-range forces, which can trap a carrier whatever its α.", "Here k is in the reciprocal vectors of the cell that is given.", "The remaining notes are on the crystal's structure and ground state.", "The gap in r²SCAN is typically 20 to 30% too narrow, by our tests."], "caution": "Some of these results are doubtful; see the notes after them.", "structure": {"cell": {"a": 9.097, "c": 8.727}, "sites": [["Ba", "2a", 0, 0, 0], ["Ba", "2b", "1/3", "2/3", 0.0291], ["Ba", "2b", "1/3", "2/3", 0.5301], ["Zn", "6c", 0.0107, 0.3299, 0.2171], ["Si", "6c", 0.0119, 0.3399, 0.8185], ["O", "6c", 0.0657, 0.3486, 0.9979], ["O", "6c", 0.0882, 0.2344, 0.7297], ["O", "6c", 0.0957, 0.5349, 0.757], ["O", "6c", 0.1945, 0.7616, 0.3009]], "relaxed_in": "r²SCAN", "starting_structure": "a calculated one from the Materials Project"}, "values": {"electron_frohlich_coupling": null, "electron_polaron_binding_meV": null, "electron_polaron_mass_m_e": null, "hole_frohlich_coupling": null, "hole_polaron_binding_meV": null, "hole_polaron_mass_m_e": null, "mean_longitudinal_polar_phonon_meV": null}, "ground_state": {"method": "r²SCAN", "program": "dft", "energy_above_hull_meV_per_atom": 10, "magnetic_order": "none"}, "notes_on_the_results": {"notes": ["A polar vibration is so soft that the coupling depends on small errors in the forces. The lowest polar one lies at 17 cm⁻¹, and its kinetic energy is 52% O and 36% Ba. Adding (2.5 meV)² to the square of each vibration's energy changes the coupling by more than our limit of 8%.", "ε∞ is 3.01 and ε₀ is too large to be sure of, and 1/ε∞ − 1/ε₀, as a mean over directions, is 0.294. The longitudinal polar modes that screen most lie between 4 and 123 meV. One mean stands for them only roughly. Of all this, only ε∞ counts as a value.", "Electrons, at Γ: the conductivity mass is 0.45, and α uses ⟨√m⟩² = 0.45. Summed over the polar modes, α is 5.45, and with a mean phonon of 26 meV the length √(ħ/2mω) is 18.1 Å. The polaron is bound by 152 meV, and its mass is 2.3. None of these numbers for the electrons counts as a value, since they rest on that soft vibration.", "Holes, at a point near k = (0, 0, 0.2): the conductivity mass is 0.12, and α uses ⟨√m⟩² = 5.0. Summed over the polar modes, α is 18.40, and with a mean phonon of 25 meV the length √(ħ/2mω) is 5.5 Å. The polaron is bound by 983 meV, and its mass is 0.51. With the band's anisotropy, the coupling is taken to add to the polaron's mass as α = 5.15 would in a round band. By direction and band, the masses run from about 2.1 to 6.7 or more, so one mass stands for them only roughly. The polaron's binding and mass are unsure, since so strongly coupled a carrier may well trap itself and hop, which a large polaron's model doesn't describe. At 0.51 Å⁻¹ from this edge the band is still within 0.05 eV of it, where even the heaviest fitted mass would put it 0.15 eV away. So these carriers are heavier along that way than the model takes them to be, and their values are rough. None of these numbers for the holes counts as a value, since they rest on that soft vibration, and since in some directions their band turns back short of the energy at which its mass is fitted, which can make the conductivity mass several times too light.", "The lowest vibration at Γ, at 17 cm⁻¹, is too near zero to tell whether the crystal would distort."]}, "run_times": {"this_property": ["r²SCAN DFPT Γ-point phonons, permittivity and Born charges with their ground state (42 atoms, 3×3×3 k-mesh, further k-points of its own for the field's response): 4.0 min on 16 vCPUs (AMD EPYC).", "r²SCAN single point with band energies, 2 runs (42 atoms, 3×3×3 k-mesh): 74 s (bands at 63 k-points) and 97 s (bands at 49 k-points) on 16 vCPUs (AMD EPYC).", "Together these used 1.8 vCPU-hours."]}}